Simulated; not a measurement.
{"formula": "BAsO4", "space_group": "I-4", "property": "point defect", "of": {"defect": "interstitial B"}, "method": {"name": "HSE06 supercell at one k-point, with the atoms held where r²SCAN left them after a search in PBEsol, and corrected for its size", "program": "VASP 6.6.1, with our DFT code for the band gap and the permittivities, and pydefect 0.10.1 for the correction"}, "notes": ["The remaining notes are on the crystal's structure and ground state.", "The gap in r²SCAN is typically 20 to 30% too narrow, by our tests."], "caution": "Some of these results are doubtful; see the notes after them.", "values": {"host_band_gap_eV": 6.86, "stable_charges": [3, 1, 0, -1], "further_charges_may_be_stable": true, "transition_levels": [{"charges": "+3/+1", "above_valence_band_eV": 1.68, "below_conduction_band_eV": 5.18}, {"charges": "+1/0", "above_valence_band_eV": 4.64, "below_conduction_band_eV": 2.22}, {"charges": "0/-1", "above_valence_band_eV": 5.09, "below_conduction_band_eV": 1.77}]}, "structure": {"cell": {"a": 4.486, "c": 6.813}, "sites": [["B", "2a", 0, 0, 0], ["As", "2c", 0, 0.5, 0.25], ["O", "8g", 0.1579, 0.2246, 0.1175]], "relaxed_in": "r²SCAN", "starting_structure": "a measured one from the Crystallography Open Database"}, "ground_state": {"method": "r²SCAN", "program": "our DFT code", "energy_above_hull_meV_per_atom": 0, "magnetic_order": "none"}, "notes_on_the_results": {"notes": ["Charges from +3 to −1 were calculated, in a supercell of 78 atoms whose images lie 10.0 Å apart. There, at one mean-value k-point, away from Γ, VASP relaxed about 34 defect structures with PBEsol, and then, with r²SCAN, the best at each charge that the defect held. A relaxation stops, often at its first step in the second functional, once it is predicted to gain under 4 meV more in the first or 8 meV in the second, and that gain is counted. One that runs out of steps may have up to 50 meV left. The size correction (after Kumagai and Oba) uses a static permittivity of 5.1 to 6.0 by axis.", "VASP then ran HSE06 on five of the defect's structures and on the perfect cell, with the atoms held. Those are the states that were stable in r²SCAN or might become so, and the hybrid hasn't tested any other charge. The valence-band top is the perfect cell's highest level, moved by r²SCAN's step from its k-point to the true top, and the gap of 6.9 eV is HSE06's by our DFT code.", "As the Fermi level rises through the gap, the defect's charge goes from +3 to +1, then 0, then −1. (+3/+1) lies 1.68 eV above the valence-band top and 5.18 eV below the conduction-band bottom. It takes more than one electron at once (negative U), and there the charge +2 lies 1.23 eV higher. (+1/0) lies 4.64 eV above the valence-band top and 2.22 eV below the conduction-band bottom. (0/−1) lies 5.09 eV above the valence-band top and 1.77 eV below the conduction-band bottom.", "At a charge of +3, it has 4 O at 1.51 Å, and 4 O atoms have moved 0.7 Å towards it. At a charge of +1, it has 3 O at 1.29 to 1.44 Å, and one As atom has moved 1.7 Å away from it. At a charge of 0, with one unpaired electron and 72% of the atoms' spin on one As, it has 3 O at 1.32 to 1.43 Å, and one As atom has moved 2.0 Å away from it. At a charge of −1, it has 2 O at 1.35 Å, and one As atom has moved 1.5 Å away from it.", "Each charge's spin was chosen at a k-point that splits degenerate levels, and in PBEsol unless another came close there, so a higher one may be the true one. Only its likeliest places were calculated, so a lower one may have been missed. At a charge of 0 it has pushed one As so far that it may have taken that atom's site, and left that atom as the interstitial. The two may then cost less apart. Only the nearest neighbours are listed, so longer bonds may be left out.", "HSE06 often makes so wide a gap too narrow, by a few tenths of an eV or, in the widest, by over 2 eV, so levels may lie further from one edge or both than is given, and one just inside the true gap may be missed.", "The search started with this B in the crystal's open spaces, in a bond, and sharing a site with an atom of each element, though the outermost charges may have begun only in the open spaces. Where that left a charge with several likely forms, r²SCAN relaxed each, and chose among them. A lower form that none of the starts leads to isn't ruled out.", "The remaining notes are on the crystal's structure and ground state.", "An estimate puts this formula's other structure higher. It rests on a stored DFT result in our DFT code's r²SCAN+rVV10, shifted by a fit to the scale of our DFT code's r²SCAN. Only the shift depends on a structure that a learned potential relaxed."], "on_the_method": {"known_error": "This sort of defect wasn't checked systematically, but donors' levels deeper than 0.1 eV were 0.3 eV from measured ones on average, and anion vacancies' 0.5 eV."}}, "run_times": {"this_property": ["Our DFT code, r²SCAN single point (6 atoms, 5×5×5 k-mesh): 4 s on 4 vCPUs (Intel Xeon 6975P-C).", "Our DFT code, HSE06 single point with band energies (6 atoms, 75 k-points, bands at 2 k-points): 12 s on 16 vCPUs (Intel Xeon).", "Our DFT code, r²SCAN single point with band energies (6 atoms, 7×7×7 k-mesh, bands at 4 k-points): 6 s on 4 vCPUs (Intel Xeon).", "Our DFT code, r²SCAN DFPT Γ-point phonons, permittivity and Born charges with their ground state (6 atoms, 5×5×5 k-mesh, further k-points of its own for the field's response): 17 s on 4 vCPUs (AMD EPYC).", "pydefect, finite-size charge corrections, 41 runs: 1 to 5 s each on 4 vCPUs, summing to 1.8 min.", "Its runs, timed or not, include those on the perfect crystal, and the semilocal search for the defect's structures."]}}